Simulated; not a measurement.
{"material": "Ruddlesden–Popper Ba₅Sn₄O₁₃, stress-free", "wanted": "its permittivity, soft modes and gap, as a capacitor's dielectric", "series": ["Ruddlesden–Popper A₅Sn₄O₁₃, stress-free: A changes", "Ruddlesden–Popper Ba₅M₄O₁₃, stress-free: M changes", "Ruddlesden–Popper Baₙ₊₁SnₙO₃ₙ₊₁, stress-free: n changes"], "method": "Plane-wave PAW DFT in VASP 6.6.1 (a patched build, r10), at 0 K and without spin, in a neutral periodic cell, Ba₁₀Sn₈O₂₆. It has a cutoff of 600 eV, mostly the GW potentials, a correction for Pulay stress, and 16 k-points, moved a quarter of a step off Γ. The learned potential PET-MAD searched for distortions from 34 shaken starts, and PBEsol relaxed its lowest minimum. Each functional relaxed the atoms and the lattice itself, and went on downhill wherever a vibration at Γ was unstable, alone or with a strain, whose stiffness was taken from the learned potential. So only distortions with this cell's period were tried. Force constants are by central differences: along all 129 directions in PBEsol, and along the soft and polar ones (23 in r²SCAN+rVV10 and 24 in the LDA) in the others, with PBEsol's between the rest. Optical permittivities and Born charges are by perturbation theory, which VASP doesn't have for meta-GGAs. So each permittivity that is labelled r²SCAN+rVV10 has that functional's structure and forces, but PBEsol's optical part and Born charges on that structure. For fields of 1 MV/cm, the atoms are relaxed at fixed strain under the field's forces on their zero-field Born charges, with the symmetry that the field leaves. Gaps are on a finer mesh through Γ. A hybrid's is for the r²SCAN+rVV10 structure, as PBEsol's gap there plus the hybrid's change from it on a coarse mesh. The dielectric-dependent hybrid is PBE0 with its share of exact exchange set to 1 over PBEsol's mean optical permittivity there.", "definitions": "Permittivities are relative and at fixed strain, for one domain with classical ions at 0 K, and have no part from moving walls, hopping defects or carriers. a, b and c are the conventional axes of the ideal Ruddlesden–Popper structure, as this cell deforms them. Where it shears them, values along a, b and c are along the three perpendicular directions that lie nearest to them. A mean is a third of the trace. A numerical range is for every force constant being 0.1 eV/Å² stiffer or softer, and a permittivity is given as over a value where a direction that carries a dipole is too flat to resolve. The permittivity between two fields is the change in electric displacement over the change in field, each applied to the relaxed cell. An axis's soft mode is the lowest transverse vibration that gives at least a tenth of the ions' permittivity along it, or else the one that gives most. Where several give about a tenth, a slight change in the forces can change which that is. A negative frequency is an imaginary one. A polar distortion is one that allows a polarisation which the ions on their ideal sites wouldn't, and may be only a dopant's off-centring. Shifts are from the nearest ideal sites, less the anions' mean shift. Their polarisation has no part from the electrons, and includes that of the atoms that move around a dopant or vacancy, which isn't ferroelectricity. Space groups hold within 0.012 Å, and coordinations are Hoppe's effective ones. A cell's framework is the bonds of the cations on Sn's sites, up to 1.3 times each one's mean length. The cell counts as its phase while it keeps most of the ideal framework's bonds, gains few others, and keeps roughly its shape, so it may be tilted, distorted, or rebuilt around a dopant.", "known_errors": ["Against measurements, where the first method is judged by marks that were set beforehand. In these checks alone, a cell with any polar distortion counts as having a 1/ε of 0, since none of the measured crystals is ferroelectric.", "1/ε of zirconates, hafnates, scandates and like perovskites at room temperature, in r²SCAN+rVV10, PBEsol and the LDA: 22 values are off by a mean 10%, 13% and 11%, or with signs −2.5%, −8% and −2.3% (mark 20%). That passes.", "1/ε between undoped oxides or their axes, in r²SCAN+rVV10, PBEsol and the LDA: 20 changes are off by 23%, 24% and 26% of their mean size (mark 50%); the sign is right in 20, 20 and 20 of 20 (mark 80%). That passes. Scored again afterwards, with each polar cell's own permittivity: 20 changes are off by 24%, 26% and 26% of their mean size; the sign is right in 20, 19 and 20 of 20.", "The permittivity in a field has no check against measurements for such oxides.", "Undoped oxides' soft modes at room temperature, in r²SCAN+rVV10, PBEsol and the LDA: 11 values are off by a mean 17%, 27% and 15%, or with signs −14%, −27% and −9% (mark 15%). That misses.", "Undoped oxides' lattice constants at room temperature, in r²SCAN+rVV10, PBEsol and the LDA: 12 values are off by a mean 0.2%, 0.3% and 1.2%, or with signs −0.2%, −0.3% and −1.2% (mark 0.5%). That passes.", "Undoped oxides' optical permittivity, which for the first method is PBEsol's on its structure, in r²SCAN+rVV10, PBEsol and the LDA: 7 values are off by a mean 15%, 16% and 15%, or with signs 15%, 16% and 15% (mark 10%). That misses.", "Undoped oxides' gaps, mostly optical ones, in HSE06, the dielectric-dependent hybrid, r²SCAN+rVV10, PBEsol and the LDA: 18 values are off by a mean 8%, 6%, 29%, 42% and 40%, or with signs −2.6%, 3.0%, −29%, −42% and −40% (mark 10%); 11 changes are off by 38%, 20%, 38%, 48% and 43% of their mean size (mark 50%); the sign is right in 10, 11, 10, 9 and 10 of 11 (mark 80%). That passes.", "A ferroelectric cell's permittivity is that of one frozen domain. So a dopant or strain that makes it more polar can lower it here, and yet raise it at room temperature, by bringing the Curie point nearer. No such permittivity has a check against measurements.", "A finer k-mesh moved a soft mode's force constant by up to 0.1 eV/Å² in rutile, anatase and SrTiO₃, which is about 3% of a permittivity of 100, and 30% of one of 1,000. Equivalent axes can differ by as much. Four cases were repeated whole on finer meshes, which moved their gaps by under 1%.", "In the first 63 repeats in Quantum ESPRESSO, with other potentials, PBEsol's 1/ε differed by a median 3%. Soft crystals differed more: KTaO₃'s permittivity was about 330 here and 2,500 there, and BaO's 109 and 75.", "The learned potential slightly favours polar forms. Of the first 135 cells that were searched again from another seed, two ended lower, by 1 and 4 meV per formula unit. "], "doubts": ["Some of these results are doubtful; see the notes after them."], "static_permittivity_along_a_b_c": {"r²SCAN+rVV10": [18.4, 18.4, 15.6], "PBEsol": [22.2, 22.2, 17.9], "LDA": [20.6, 20.6, 16.9]}, "mean_static_permittivity": {"r²SCAN+rVV10": 17.5, "PBEsol": 20.8, "LDA": 19.4}, "optical_permittivity_along_a_b_c": {"PBEsol on the r²SCAN+rVV10 structure": [4.73, 4.73, 4.75], "PBEsol": [4.73, 4.73, 4.77], "LDA": [4.6, 4.6, 4.65]}, "along b (the most polarisable axis in PBEsol)": {"static_permittivity's_numerical_range": {"r²SCAN+rVV10": [18.2, 18.7], "PBEsol": [21.8, 22.7], "LDA": [20.2, 21.0]}, "permittivity_between_fields_of_±1_MV_per_cm": {"r²SCAN+rVV10": 18.4, "PBEsol": 22.2, "LDA": 20.6}, "polarisation_gained_in_each_field_uC_per_cm2": {"r²SCAN+rVV10": [1.54, 1.54], "PBEsol": [1.88, 1.88], "LDA": [1.74, 1.74]}, "energy_stored_in_each_field_J_per_cm3": {"r²SCAN+rVV10": [0.77, 0.77], "PBEsol": [0.94, 0.94], "LDA": [0.87, 0.87]}}, "soft_mode_along_a_b_c_per_cm": {"r²SCAN+rVV10": [134, 134, 142], "PBEsol": [120, 120, 131], "LDA": [127, 127, 137]}, "its_share_of_the_ions'_permittivity": {"r²SCAN+rVV10": [0.3, 0.3, 0.33], "PBEsol": [0.44, 0.44, 0.39], "LDA": [0.4, 0.4, 0.35]}, "the_cell's_lowest_and_highest_optical_vibration_per_cm": {"PBEsol": [21, 734]}, "gap_eV": {"r²SCAN+rVV10": 2.04, "PBEsol": 1.31, "LDA": 1.6, "HSE06": 3.02, "dielectric-dependent hybrid": 3.36}, "dielectric-dependent_hybrid's_share_of_exact_exchange": 0.211, "space_group": {"r²SCAN+rVV10": "I4/mmm", "PBEsol": "I4/mmm", "LDA": "I4/mmm"}, "a_b_c_A": {"r²SCAN+rVV10": [4.129, 4.129, 37.989], "PBEsol": [4.132, 4.132, 37.882], "LDA": [4.093, 4.093, 37.554]}, "angles_deg": {"r²SCAN+rVV10": [90.0, 90.0, 90.0], "PBEsol": [90.0, 90.0, 90.0], "LDA": [90.0, 90.0, 90.0]}, "volume_per_formula_unit_A3": {"r²SCAN+rVV10": 323.76, "PBEsol": 323.32, "LDA": 314.55}, "mean_polar_shift_of_Sn_along_a_b_c_A": {"r²SCAN+rVV10": [0.0, 0.0, 0.0], "PBEsol": [0.0, 0.0, 0.0], "LDA": [0.0, 0.0, 0.0]}, "mean_angle_at_the_anions_that_join_octahedra_deg": {"r²SCAN+rVV10": 179.4, "PBEsol": 179.3, "LDA": 179.3}, "what_explains_them_in_r²SCAN+rVV10": {"by_element": {"Ba": {"mean_bond_A": 2.883, "shortest_bond_A": 2.638, "coordination": 10.7, "largest_shift_A": 0.04, "mean_PBEsol_born_charge_along_a_b_c_e": [2.71, 2.71, 2.85]}, "Sn": {"mean_bond_A": 2.064, "shortest_bond_A": 2.059, "coordination": 6.0, "largest_shift_A": 0.02, "mean_PBEsol_born_charge_along_a_b_c_e": [4.44, 4.44, 4.15]}, "O": {"largest_shift_A": 0.02, "mean_PBEsol_born_charge_along_a_b_c_e": [-2.41, -2.41, -2.37]}}, "framework's_bonds": {"ideal": 48, "lost": 0, "new": 0}, "valence_edge": {"over_the_mean_potential_at_the_oxygen_cores_eV": 121.8, "elements'_shares": {"O": 0.99}}, "conduction_edge": {"over_the_mean_potential_at_the_oxygen_cores_eV": 123.84, "elements'_shares": {"Sn": 0.63, "O": 0.36}}}, "r²SCAN+rVV10_structure": {"cell_A": [[4.128, 4.128, 0.0], [4.129, -4.129, 0.0], [-2.064, -2.064, -18.995]], "fractional_positions": {"Ba": "0.2134 0.5000 0.4268; 0.1079 0.5000 0.2159; 0.0000 0.5000 0.0000; 0.7134 0.0000 0.4268; 0.2866 0.0000 0.5732; 0.6079 0.0000 0.2159; 0.3921 0.0000 0.7841; 0.5000 0.0000 0.0000; 0.7866 0.5000 0.5732; 0.8921 0.5000 0.7841", "Sn": "0.3371 0.5000 0.6741; 0.4458 0.5000 0.8916; 0.1629 0.0000 0.3259; 0.8371 0.0000 0.6741; 0.0542 0.0000 0.1084; 0.9458 0.0000 0.8916; 0.6629 0.5000 0.3259; 0.5542 0.5000 0.1084", "O": "0.0878 0.2500 0.6755; 0.0878 0.7500 0.6755; 0.1959 0.2500 0.8917; 0.1959 0.7500 0.8917; 0.2829 0.5000 0.5657; 0.3916 0.5000 0.7832; 0.4122 0.2500 0.3245; 0.5878 0.2500 0.6755; 0.3041 0.2500 0.1083; 0.6959 0.2500 0.8917; 0.2171 0.0000 0.4343; 0.7829 0.0000 0.5657; 0.1084 0.0000 0.2168; 0.8916 0.0000 0.7832; 0.0000 0.0000 0.0000; 0.4122 0.7500 0.3245; 0.5878 0.7500 0.6755; 0.3041 0.7500 0.1083; 0.6959 0.7500 0.8917; 0.9122 0.7500 0.3245; 0.9122 0.2500 0.3245; 0.8041 0.7500 0.1083; 0.8041 0.2500 0.1083; 0.7171 0.5000 0.4343; 0.6084 0.5000 0.2168; 0.5000 0.5000 0.0000"}}, "notes_on_the_results": {"doubts": ["In PBEsol a vibration is so flat that the space group, and the directions of any tilts or polarisation, aren't settled."]}, "run_times": ["a search with the learned potential PET-MAD, 3 runs (16 to 44 atoms): 40 to 150 s each on 16 vCPUs (AMD EPYC).", "PBEsol relaxation in VASP, 2 runs (44 atoms): 847 to 1,201 s each on 32 vCPUs (AMD EPYC, Intel Xeon).", "PBEsol forces on displaced atoms in VASP, 5 runs (44 atoms): 1,588 to 2,545 s each on 32 vCPUs (AMD EPYC, Intel Xeon).", "r²SCAN+rVV10 relaxation in VASP (44 atoms): 3,302 s on 32 vCPUs (AMD EPYC).", "PBEsol permittivity and Born charges by perturbation theory in VASP, 2 runs (44 atoms): 7,689 to 9,195 s each on 32 vCPUs (AMD EPYC, Intel Xeon).", "r²SCAN+rVV10 forces on displaced atoms in VASP, 7 runs (44 atoms): 1,285 to 1,794 s each on 32 vCPUs (AMD EPYC, Intel Xeon).", "r²SCAN+rVV10 relaxation under constant forces in VASP (44 atoms): 2,597 s on 32 vCPUs (Intel Xeon).", "r²SCAN+rVV10 levels on a fine mesh in VASP (44 atoms): 1,030 s on 32 vCPUs (Intel Xeon).", "PBEsol relaxation under constant forces in VASP (44 atoms): 1,242 s on 32 vCPUs (AMD EPYC).", "PBEsol levels on a fine mesh in VASP, 2 runs (44 atoms): 443 to 550 s each on 32 vCPUs (AMD EPYC, Intel Xeon).", "LDA relaxation in VASP (44 atoms): 1,314 s on 32 vCPUs (AMD EPYC).", "LDA forces on displaced atoms in VASP, 3 runs (44 atoms): 824 to 1,162 s each on 32 vCPUs (AMD EPYC, Intel Xeon).", "LDA permittivity and Born charges by perturbation theory in VASP (44 atoms): 7,756 s on 32 vCPUs (Intel Xeon).", "LDA relaxation under constant forces in VASP (44 atoms): 849 s on 32 vCPUs (AMD EPYC).", "LDA levels on a fine mesh in VASP (44 atoms): 499 s on 32 vCPUs (Intel Xeon).", "HSE06 single point in VASP, 3 runs (16 to 44 atoms): 446 to 3,365 s each on 32 vCPUs (AMD EPYC, Intel Xeon).", "dielectric-dependent hybrid single point in VASP (44 atoms): 3,847 s on 32 vCPUs (Intel Xeon).", "PBEsol relaxation in VASP, 5 runs (16 to 20 atoms): 140 to 409 s each on 16 vCPUs (AMD EPYC).", "PBEsol forces on displaced atoms in VASP, 3 runs (16 to 20 atoms): 486 to 769 s each on 16 vCPUs (AMD EPYC).", "r²SCAN+rVV10 relaxation in VASP, 2 runs (16 to 20 atoms): 1,218 to 1,662 s each on 16 vCPUs (AMD EPYC).", "PBEsol permittivity and Born charges by perturbation theory in VASP, 2 runs (16 to 20 atoms): 1,070 to 1,086 s each on 16 vCPUs (AMD EPYC).", "r²SCAN+rVV10 forces on displaced atoms in VASP, 4 runs (16 to 20 atoms): 663 to 1,448 s each on 16 vCPUs (AMD EPYC).", "LDA relaxation in VASP, 2 runs (16 to 20 atoms): 287 to 349 s each on 16 vCPUs (AMD EPYC).", "LDA forces on displaced atoms in VASP, 2 runs (16 to 20 atoms): 438 to 439 s each on 16 vCPUs (AMD EPYC).", "PBEsol levels on a fine mesh in VASP, 2 runs (16 to 20 atoms): 127 to 188 s each on 16 vCPUs (AMD EPYC, Intel Xeon)."]}